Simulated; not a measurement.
{"formula": "Zn3Ga2", "space_group": "R-3m", "property": "orbital make-up of the electronic states", "method": {"name": "r²SCAN, with Löwdin's projections of the states", "program": "our DFT code", "known_error": "In our tests on 61 crystals, our DFT code and VASP agreed within 0.05 eV on a centre and 1 point on a share nine times in ten, but another choice of orbitals often changes a share by 10 to 60% of itself, and typically moves a centre by 0.1 eV, or by 0.3 for an early metal's d and 0.7 for a metal's p."}, "notes": ["Our DFT code projects the states on free atoms' orbitals, made orthogonal by Löwdin's method, and our own script averages over energy, so counts and shares are approximate.", "A shell's centre is the mean energy of the middle 80% of its filled states, over all its element's atoms, and its marks are the means around their 10% and 90% points. Its count includes its share of the bonds, so a formally empty shell has one too.", "In our tests against measurement (in arXiv:1505.05245 and arXiv:2007.11150), r²SCAN put the d states of Zn and Cd 1.6 to 3.2 eV too high.", "Energies are from the Fermi level, and states are counted down to −17 eV. A shell may have gaps between its marks, so its centre is a mean and needn't be a level. Weight in a distant band can pull a mark far out, and the centre too.", "Densities of states are of both spins, and are converged to about 5%, except beside narrow peaks and in dips. Those at the Fermi level are averaged over about 0.1 eV, so beside a steep edge they take in its tail."], "caution": "Some of these results are doubtful; see the notes after them.", "structure": {"cell": {"a": 2.766, "c": 35.326}, "sites": [["Zn", "3a", 0, 0, 0], ["Zn", "6c", 0, 0, 0.3957], ["Ga", "6c", 0, 0, 0.2033]], "relaxed_in": "r²SCAN", "starting_structure": "a calculated one from the Alexandria database"}, "values": {"filled_shells": {"Zn 3d": {"electrons_per_atom": 10.0, "centre_eV": -7.91, "lower_mark_eV": -8.5, "upper_mark_eV": -7.4}, "Ga 4s": {"electrons_per_atom": 1.2, "centre_eV": -5.66, "lower_mark_eV": -10.6, "upper_mark_eV": -1.1}, "Ga 4p": {"electrons_per_atom": 2.1, "centre_eV": -4.66, "lower_mark_eV": -9.7, "upper_mark_eV": -0.9}}, "states_at_the_fermi_level_per_eV_per_atom": 0.22, "mean_states_per_eV_per_atom_in_ranges_from_the_fermi_level": {"−1.5 to 0 eV": 0.29, "−0.3 to 0 eV": 0.28, "0 to 0.3 eV": 0.3, "0 to 1.5 eV": 0.32}, "shares_at_the_fermi_level_percent": {"Ga 4p": 37, "Ga 4s": 15, "Zn 3d": 2, "the rest": 47}, "states_at_the_fermi_level_per_eV_per_atom_of_its_element": {"Zn 3d": 0.005, "Ga 4s": 0.08, "Ga 4p": 0.2}}, "ground_state": {"method": "r²SCAN", "program": "our DFT code", "energy_above_hull_meV_per_atom": 83, "magnetic_order": "none"}, "notes_on_the_results": {"notes": ["Within 1.5 eV of the Fermi level the density of states, per eV and atom and averaged over about 0.1 eV, is highest (0.35) at +1.05 eV. Within 1.5 eV of the Fermi level it is lowest (0.22) at the Fermi level.", "The rest of the states lies in shells that aren't named, such as most elements' outer s, or in no orbital, as between the atoms. At the Fermi level it is so large that the named shells are a poor description. Most metals' empty p shells aren't projected on, so their neighbours' counts and shares take in part of that weight."]}, "run_times": {"this_property": ["Our DFT code, r²SCAN single point with density of states (5 atoms, 15×15×15 k-mesh, 27×27×27 k-mesh for the density of states): 31 s on 16 vCPUs (AMD EPYC)."]}}